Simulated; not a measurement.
{"material": "amorphous SiO₂/largely crystalline HfO₂ with an oxide layer of Ho, at 10.9×10¹⁴ cations/cm²", "family": "thinner and thicker dipole layers between amorphous silica and largely crystalline hafnia", "design": {"dopant": "Ho", "codopant": null, "share": 50, "cations": 12}, "added_cations_1e14_per_cm2": {"Ho": 10.88}, "method": "Learned potentials made this structure. NEP89 quenched the two films, and PET-MAD relaxed them, and then, with every mass set to 25 u, melted the middle of the stack at 5000 K, held it at 3200 K for 4.5 ps, cooled it to 1400 K in 9 ps and then to 100 K, and relaxed it. r²SCAN in our DFT code at 500 eV (PAW, Γ point, dipole correction) then relaxed it for up to 12 steps, towards 0.12 eV/Å. Atoms tagged 0 stayed where the potentials put them, and those tagged 2 moved as one body. The undoped stacks' and crystalline oxides' values were calculated beforehand in our DFT code, with the same PAW files. A threshold shift is the vacuum step of a blank, which is the same stack with a layer of HfO₂, less this stack's. The learned potential is poor for open 4f shells, so it melted Y in place of Ho, and only the DFT relaxation tells the two apart. There Ho is trivalent, with its 4f electrons held in the core, so their levels are left out of the gap. The blank's layer has as many cations as this one. What HSE06 adds to the blank is taken from a blank with eight. No cell was tested for whether bonds still join the silica to the hafnia.", "check_against_measurements": "At this dose the method failed its check. With La, Al and Y, mean shifts from the blank were 0.37 V off, where predicting no shift gives 0.29, though the three came out in the measured order. From the stack with no layer, which wasn't the check's zero, they were 0.20 V off. The measured values were interpolated or scaled from other doses, and the other elements and quantities are unchecked at this one. No measured shift was compared for Ho.", "limits": "There is no silicon channel, gate metal or fixed charge, and the layer was put at the interface by hand. The potentials have no explicit long-range electrostatics. PET-MAD's energies favour large dipoles more than r²SCAN's do, so it probably exaggerates differences between layers. The slab's free faces can set its gap. The melt's height is fixed by an assumed volume for each oxide, which the added thickness mostly repeats.", "note": "This is one small glass. Its step scatters from glass to glass by 0.6 to 1.2 V, depending on the layer, so only the mean of many is a prediction. A state's shares are as our DFT code divides it among the atoms, and another division would give other shares.", "caution": "Some of these results are doubtful; see the notes after them.", "zero_of_the_shifts": "The blank only adds HfO₂ to HfO₂, which should shift nothing, yet its vacuum step lies 0.41 ± 0.05 V from that of the stack with no layer, for an unknown cause. So the zero of these shifts is unsure by about that much, and those from the blank were mostly more negative than the measured ones.", "threshold_shift_of_all_cells_V": {"mean": -0.715, "standard_error": 0.075, "cells": 128, "mean_from_the_stack_with_no_layer": -0.305}, "r2SCAN": {"vacuum_step_hafnia_less_silica_eV": -2.505, "slab_gap_eV": 3.113, "highest_filled_state_shares": {"O": 0.94, "Si": 0.04, "Hf": 0.0, "Ho": 0.01}, "lowest_empty_state_shares": {"O": 0.4, "Si": 0.0, "Hf": 0.59, "Ho": 0.01}, "threshold_shift_V": 1.436, "largest_force_left_eV_per_angstrom": 0.102, "dopants": {"Ho": {"effective_coordination_number": 5.24, "oxygen_bond_angstrom": 2.237, "share_of_its_oxygens_on_Si": 0.44, "share_of_its_oxygens_on_Hf": 0.51}}, "Si_O_Si_bridges": 40, "oxygens_on_one_Si": 16, "O_O_bonds": 0}, "HSE06_on_that_structure": {"vacuum_step_hafnia_less_silica_eV": -2.692, "slab_gap_eV": 4.117}, "structure_from_the_learned_potentials": {"cell_angstrom": [10.5, 10.5, 30.0], "elements": "O O Si O Si O Si O O O O Si O Si O O Si O O O O O O Si O O O O Si O O O Si Si Si O O Si O O Si O Si O O Si Si O O Si O Si Si O Si Si O O O O O O O O O O O Si O O Si Si O O Hf Hf O O O Hf Hf O O O O Hf Hf O Hf O Hf Hf O O O O O O O Hf Hf O O O O O O O O O Hf Hf O O O Hf Hf O O Hf O Hf O O O O Hf O Hf Hf O Hf Hf O O O O O Hf O Hf O O O O O Ho Ho O Ho O Ho O O Ho O O O Ho O O O O O Ho Ho O Ho O Ho O Ho O Ho", "tags": "000011001110110101010000001100001000010110110011101011110100011001001010111221221112122122212111212211112111122112121222212221112221122212121221111111111111111111111111111111", "positions_angstrom": [[2.664, 7.051, 7.304], [5.564, 3.476, 7.776], [6.219, 0.589, 6.806], [2.446, 10.055, 8.716], [4.386, 4.559, 11.631], [8.219, 0.326, 10.397], [6.163, 3.412, 6.275], [1.375, 8.033, 5.272], [6.807, 6.608, 17.672], [6.822, 6.563, 9.883], [8.754, 1.459, 13.174], [8.824, 4.387, 7.093], [5.139, 3.881, 12.893], [5.307, 9.875, 11.308], [7.292, 1.156, 7.918], [0.346, 6.764, 12.068], [5.41, 6.345, 5.782], [3.793, 7.061, 9.669], [6.736, 7.254, 5.472], [10.473, 10.363, 9.445], [0.376, 8.959, 7.523], [8.032, 5.595, 7.773], [9.531, 3.603, 8.334], [0.558, 3.048, 8.356], [3.46, 4.846, 8.354], [6.916, 9.828, 6.071], [5.484, 0.464, 12.532], [5.751, 0.107, 9.924], [0.179, 8.973, 5.925], [4.008, 6.889, 5.088], [3.392, 2.081, 8.376], [5.607, 4.732, 5.458], [0.966, 2.411, 11.383], [7.649, 8.38, 6.263], [3.836, 6.4, 8.231], [9.908, 4.815, 5.953], [5.872, 1.86, 5.809], [9.69, 10.483, 10.814], [5.21, 6.528, 7.38], [1.142, 8.157, 10.048], [9.607, 2.819, 13.444], [7.77, 8.082, 7.874], [6.516, 6.956, 11.416], [9.329, 7.044, 9.755], [9.162, 8.438, 5.626], [3.307, 0.58, 7.754], [8.0, 6.815, 8.831], [0.316, 2.323, 14.43], [8.481, 3.941, 13.694], [0.934, 4.253, 5.847], [0.008, 3.476, 12.188], [4.21, 3.451, 8.64], [7.024, 1.126, 9.618], [9.061, 6.332, 15.912], [1.052, 9.338, 8.897], [7.78, 7.128, 16.452], [0.987, 2.714, 5.226], [4.485, 3.69, 10.267], [1.383, 4.032, 7.377], [1.86, 5.415, 5.214], [4.829, 0.07, 7.502], [1.077, 2.896, 9.858], [5.116, 6.125, 11.782], [2.594, 0.757, 6.298], [7.766, 3.491, 6.294], [7.603, 6.521, 12.5], [0.278, 0.039, 5.418], [2.464, 6.873, 5.684], [6.694, 7.407, 15.258], [0.528, 1.597, 7.607], [10.282, 7.682, 10.897], [1.073, 1.298, 6.077], [9.04, 3.49, 16.673], [1.66, 6.757, 17.049], [3.328, 5.055, 20.862], [2.447, 8.672, 24.492], [0.977, 8.675, 23.098], [7.033, 2.049, 20.073], [8.948, 8.683, 22.891], [2.449, 1.67, 24.491], [9.116, 8.732, 20.828], [10.15, 10.493, 21.302], [0.563, 9.63, 16.303], [1.302, 10.423, 24.912], [4.423, 1.686, 19.256], [2.448, 5.168, 24.489], [10.365, 3.421, 23.376], [2.267, 3.408, 20.651], [7.702, 5.174, 24.476], [3.746, 6.921, 24.861], [5.111, 6.922, 23.386], [9.012, 1.512, 20.571], [3.745, 10.421, 24.866], [2.477, 10.268, 20.463], [3.49, 7.434, 13.78], [6.026, 3.127, 17.47], [8.948, 1.672, 22.894], [2.573, 6.982, 20.316], [0.98, 5.171, 23.093], [5.109, 10.422, 23.388], [5.738, 3.424, 19.375], [1.802, 4.098, 17.223], [4.883, 10.451, 21.282], [4.75, 3.51, 21.247], [3.694, 8.676, 22.906], [4.08, 10.019, 15.852], [10.09, 8.866, 19.077], [9.827, 3.256, 21.119], [4.184, 7.21, 16.504], [6.224, 8.673, 23.092], [5.112, 3.421, 23.385], [7.69, 2.083, 16.639], [6.434, 1.998, 15.114], [6.226, 1.67, 23.099], [10.056, 5.525, 18.651], [10.367, 6.922, 23.374], [3.674, 8.713, 20.788], [8.999, 6.926, 24.844], [6.556, 10.42, 24.91], [7.701, 8.674, 24.477], [8.952, 5.174, 22.891], [10.486, 4.819, 16.72], [1.301, 3.422, 24.912], [8.997, 10.425, 24.854], [3.698, 1.669, 22.905], [5.138, 8.732, 19.216], [9.536, 9.998, 17.454], [3.849, 4.72, 15.409], [7.703, 1.671, 24.481], [10.363, 10.425, 23.378], [3.746, 3.418, 24.861], [6.133, 6.717, 19.558], [3.213, 1.625, 20.852], [6.226, 5.174, 23.091], [6.556, 3.426, 24.907], [1.304, 6.92, 24.907], [4.914, 6.863, 21.248], [8.996, 3.424, 24.847], [3.257, 5.475, 17.118], [3.698, 5.168, 22.905], [6.053, 0.245, 19.583], [0.98, 1.673, 23.096], [6.558, 6.924, 24.905], [10.274, 7.004, 21.199], [4.326, 5.135, 19.01], [9.677, 9.05, 11.608], [5.619, 8.847, 16.754], [0.832, 7.164, 19.016], [7.714, 10.132, 20.429], [10.35, 0.191, 14.337], [9.256, 1.173, 18.599], [2.458, 8.466, 15.479], [2.358, 2.242, 12.139], [6.34, 0.392, 17.6], [5.075, 6.162, 14.289], [1.681, 9.703, 13.794], [3.243, 1.993, 14.712], [6.903, 2.435, 10.514], [9.394, 5.915, 13.612], [8.108, 8.629, 17.023], [0.591, 5.077, 14.778], [0.199, 0.972, 11.635], [6.94, 4.898, 19.926], [3.742, 9.464, 11.455], [9.017, 5.217, 20.566], [3.273, 0.487, 13.149], [8.795, 0.569, 15.914], [4.595, 1.697, 16.255], [7.739, 7.318, 20.416], [2.879, 7.345, 11.604], [2.904, 5.023, 12.106], [2.235, 3.762, 13.992], [6.197, 8.532, 11.557], [6.703, 2.309, 12.761]]}, "structure_after_r2SCAN": {"cell_angstrom": [10.5, 10.5, 30.0], "elements": "O O Si O Si O Si O O O O Si O Si O O Si O O O O O O Si O O O O Si O O O Si Si Si O O Si O O Si O Si O O Si Si O O Si O Si Si O Si Si O O O O O O O O O O O Si O O Si Si O O Hf Hf O O O Hf Hf O O O O Hf Hf O Hf O Hf Hf O O O O O O O Hf Hf O O O O O O O O O Hf Hf O O O Hf Hf O O Hf O Hf O O O O Hf O Hf Hf O Hf Hf O O O O O Hf O Hf O O O O O Ho Ho O Ho O Ho O O Ho O O O Ho O O O O O Ho Ho O Ho O Ho O Ho O Ho", "tags": "000011001110110101010000001100001000010110110011101011110100011001001010111221221112122122212111212211112111122112121222212221112221122212121221111111111111111111111111111111", "positions_angstrom": [[2.664, 7.051, 7.304], [5.564, 3.476, 7.776], [6.219, 0.589, 6.806], [2.446, 10.055, 8.716], [4.407, 4.504, 11.61], [8.187, 0.242, 10.347], [6.163, 3.412, 6.275], [1.375, 8.033, 5.272], [6.69, 6.364, 17.409], [6.782, 6.535, 9.838], [8.72, 1.248, 12.913], [8.824, 4.387, 7.093], [5.168, 3.832, 12.876], [5.298, 9.781, 11.281], [7.292, 1.156, 7.918], [0.347, 6.711, 12.014], [5.41, 6.345, 5.782], [3.785, 7.035, 9.678], [6.736, 7.254, 5.472], [10.428, 10.326, 9.424], [0.376, 8.959, 7.523], [8.032, 5.595, 7.773], [9.531, 3.603, 8.334], [0.558, 3.048, 8.356], [3.46, 4.846, 8.354], [6.916, 9.828, 6.071], [5.443, 0.376, 12.499], [5.738, 0.012, 9.898], [0.179, 8.973, 5.925], [4.008, 6.889, 5.088], [3.392, 2.081, 8.376], [5.607, 4.732, 5.458], [1.034, 2.325, 11.326], [7.649, 8.38, 6.263], [3.836, 6.4, 8.231], [9.908, 4.815, 5.953], [5.872, 1.86, 5.809], [9.656, 10.465, 10.795], [5.21, 6.528, 7.38], [1.128, 8.164, 10.054], [9.584, 2.574, 13.304], [7.77, 8.082, 7.874], [6.532, 6.899, 11.385], [9.3, 7.059, 9.758], [9.162, 8.438, 5.626], [3.307, 0.58, 7.754], [7.98, 6.812, 8.819], [0.262, 2.017, 14.279], [8.437, 3.679, 13.547], [0.934, 4.253, 5.847], [0.055, 3.371, 12.162], [4.21, 3.451, 8.64], [6.992, 1.058, 9.595], [8.887, 6.101, 15.592], [1.047, 9.341, 8.892], [7.61, 6.888, 16.154], [0.987, 2.714, 5.226], [4.493, 3.652, 10.257], [1.383, 4.032, 7.377], [1.86, 5.415, 5.214], [4.829, 0.07, 7.502], [1.121, 2.896, 9.839], [5.136, 6.062, 11.767], [2.594, 0.757, 6.298], [7.766, 3.491, 6.294], [7.693, 6.434, 12.369], [0.278, 0.039, 5.418], [2.464, 6.873, 5.684], [6.469, 7.175, 15.021], [0.528, 1.597, 7.607], [10.265, 7.677, 10.889], [1.073, 1.298, 6.077], [8.976, 3.288, 16.473], [1.419, 6.606, 16.786], [3.078, 4.814, 20.561], [2.174, 8.465, 24.184], [0.703, 8.468, 22.79], [6.794, 1.828, 19.881], [8.674, 8.476, 22.583], [2.175, 1.463, 24.183], [8.865, 8.53, 20.524], [9.913, 10.3, 20.999], [0.391, 9.372, 16.034], [1.028, 10.216, 24.604], [4.227, 1.481, 18.92], [2.174, 4.961, 24.181], [10.091, 3.214, 23.068], [2.034, 3.162, 20.367], [7.428, 4.966, 24.168], [3.472, 6.713, 24.554], [4.837, 6.715, 23.078], [8.766, 1.314, 20.28], [3.471, 10.214, 24.559], [2.271, 10.034, 20.071], [3.372, 7.288, 13.717], [5.993, 2.911, 17.287], [8.674, 1.465, 22.586], [2.35, 6.749, 19.993], [0.706, 4.963, 22.785], [4.835, 10.215, 23.08], [5.562, 3.22, 19.145], [1.609, 4.004, 17.258], [4.616, 10.262, 20.985], [4.494, 3.275, 20.964], [3.42, 8.469, 22.598], [3.973, 9.86, 15.534], [9.851, 8.694, 18.796], [9.566, 3.066, 20.817], [3.994, 7.114, 16.497], [5.95, 8.466, 22.784], [4.838, 3.214, 23.078], [7.654, 1.875, 16.473], [6.35, 1.793, 14.961], [5.952, 1.463, 22.791], [9.788, 5.431, 18.403], [10.093, 6.715, 23.066], [3.463, 8.481, 20.467], [8.725, 6.718, 24.536], [6.282, 10.213, 24.602], [7.427, 8.466, 24.17], [8.678, 4.967, 22.583], [10.353, 4.668, 16.536], [1.027, 3.215, 24.604], [8.723, 10.218, 24.546], [3.424, 1.462, 22.597], [4.95, 8.534, 18.943], [9.347, 9.772, 17.126], [3.656, 4.58, 15.302], [7.429, 1.464, 24.174], [10.089, 10.218, 23.071], [3.472, 3.21, 24.554], [5.908, 6.506, 19.24], [2.998, 1.386, 20.514], [5.952, 4.966, 22.784], [6.283, 3.218, 24.599], [1.03, 6.712, 24.599], [4.678, 6.669, 20.951], [8.722, 3.217, 24.539], [3.043, 5.356, 16.961], [3.424, 4.961, 22.597], [5.837, 0.022, 19.31], [0.706, 1.466, 22.789], [6.284, 6.717, 24.597], [10.04, 6.813, 20.91], [4.164, 4.914, 18.766], [9.684, 9.047, 11.645], [5.485, 8.668, 16.444], [0.598, 7.014, 18.742], [7.468, 9.937, 20.211], [10.24, -0.096, 14.046], [8.916, 0.973, 18.273], [2.327, 8.315, 15.314], [2.423, 2.124, 12.077], [6.18, 0.137, 17.353], [4.888, 5.933, 14.137], [1.635, 9.525, 13.609], [3.171, 1.872, 14.667], [6.856, 2.355, 10.502], [9.407, 5.622, 13.375], [7.946, 8.402, 16.68], [0.533, 4.829, 14.647], [0.26, 0.903, 11.562], [6.728, 4.702, 19.702], [3.742, 9.345, 11.444], [8.785, 5.047, 20.279], [3.267, 0.329, 13.156], [8.676, 0.372, 15.61], [4.564, 1.494, 16.127], [7.498, 7.123, 20.118], [2.816, 7.302, 11.561], [2.94, 4.952, 12.136], [2.169, 3.571, 13.877], [6.225, 8.471, 11.57], [6.665, 2.194, 12.708]]}, "notes_on_the_results": {"known_limit": "Where our DFT code holds a lanthanide's 4f shell in the core, it uses pslibrary's PAW files with an added f projector. That projector was set by agreement with VASP, so a repeat in VASP isn't wholly independent. "}, "run_times": ["melt and quench of 2 cells with the learned potential PET-MAD, 64 runs (174 atoms): 2,765 to 5,926 s each on 4 vCPUs (AMD EPYC, Intel Xeon).", "r²SCAN relaxation in our DFT code, 128 runs (174 atoms): 174 to 1,104 s each on 16 vCPUs (AMD EPYC, Intel Xeon).", "HSE06 single point in our DFT code, 4 runs (174 atoms): 585 to 1,023 s each on 16 vCPUs (AMD EPYC, Intel Xeon)."]}